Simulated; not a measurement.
{"formula": "LiGaAs2O7", "space_group": "C2", "property": "surface energy and band edges", "of": {"face": "(1 1 -1)", "terminations": ["O, with Li at 0.10 Å beneath it as cut", "O, with GaO at 0.25 Å, O at 0.49 Å and As at 0.84 Å beneath it as cut"]}, "method": {"name": "r²SCAN on a slab", "program": "dft"}, "notes": ["The cut breaks 6.1 Ga–O (1.98 to 2.01 Å), 3.0 As–O (1.75 Å) and 3.0 Li–O (2.06 Å) bonds per nm², besides 6.1 Li–O (2.83 to 2.86 Å) contacts, for the two new faces together.", "The slab's two sides differ, so its energy and stress are their means, and any pair of numbers is in the order of the terminations.", "The slab is bare and stoichiometric. A learned potential (PET-OMat) chose its cut and starting positions, from which r²SCAN relaxed it, with its middle held.", "The remaining notes are on the crystal's structure and ground state.", "The gap in r²SCAN is typically 20 to 30% too narrow, by our tests."], "caution": "Some of these results are doubtful; see the notes after them.", "structure": {"cell": {"a": 6.654, "b": 8.191, "c": 4.703, "beta": 104.17}, "sites": [["Li", "2a", 0, 0, 0], ["Ga", "2a", 0, 0.3752, 0], ["As", "4c", 0.2151, 0.7152, 0.4065], ["O", "2b", 0, 0.8014, 0.5], ["O", "4c", 0.1067, 0.1946, 0.2736], ["O", "4c", 0.1631, 0.5308, 0.2633], ["O", "4c", 0.25, 0.3578, 0.8336]], "relaxed_in": "r²SCAN", "starting_structure": "a calculated one from the Materials Project", "slab": {"atoms": 55, "thickness_A": 18.8, "surface_cell": {"a": 5.28, "b": 6.5, "gamma": 106.1}}}, "values": {"mean_surface_energy_J_per_m2": null, "ionisation_energy_eV": null, "electron_affinity_eV": null}, "ground_state": {"method": "r²SCAN", "program": "dft", "energy_above_hull_meV_per_atom": 0, "magnetic_order": "none"}, "notes_on_the_results": {"notes": ["More than 3.5 Å below the face, neighbouring atoms move 0.7 Å against each other as the slab relaxes, so it may no longer be a piece of this crystal. So its figures are unreliable, and none is given as a value."], "on_the_method": {"known_error": "None applies, since it gives no value."}}, "run_times": {"this_property": ["The learned potential PET-OMat, first guess at the structure, which DFT may not use (11 atoms): 12 s on 4 vCPUs (AMD EPYC).", "The learned potential PET-OMat, screening and relaxations of candidate slabs, 4 runs (at most 128 atoms): from 2.1 min (1 face) to 20 min (14 faces) on 16 vCPUs, summing to 27 min.", "r²SCAN single point, 15 runs: from 15 s (33 atoms, 16 k-points, cell with vacuum) to 2.8 min (55 atoms, 99 k-points, cell with vacuum) on 16 vCPUs, summing to 14 min.", "r²SCAN single point, 5 runs: from 10 s (11 atoms, 90 k-points) to 30 s (66 atoms, 4 k-points, cell with vacuum) on 4 vCPUs (AMD EPYC), summing to 80 s.", "r²SCAN relaxation in a fixed cell, 7 runs (cell with vacuum): from 18 s (33 atoms, 12 k-points, 8 steps) to 4.1 min (121 atoms, 6 k-points, 16 steps) on 16 vCPUs, summing to 9.3 min.", "r²SCAN single point with band energies, 3 runs (cell with vacuum): from 1.7 min (110 atoms, 12 k-points, bands at 16 k-points) to 2.9 min (121 atoms, 6 k-points, bands at 17 k-points) on 16 vCPUs (AMD EPYC), summing to 6.8 min.", "r²SCAN single point with band energies, 2 runs (11 atoms, bands at 1 k-point): 7 s (75 k-points) and 8 s (48 k-points) on 4 vCPUs (AMD EPYC).", "HSE06 single point with band energies (11 atoms, 48 k-points, bands at 3 k-points): 14 s on 16 vCPUs (AMD EPYC).", "HSE06 single point (66 atoms, 4 k-points, cell with vacuum): 68 s on 16 vCPUs (AMD EPYC).", "Together these used 16 vCPU-hours.", "These runs were for 5 cuts of its faces together."]}}